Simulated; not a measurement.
{"film": "silicon-rich hydrogenated amorphous silicon nitride (SiN:H) with 13% H", "guest": "Al", "charge": "+1", "method": "Plane-wave PAW DFT in our DFT code, at Γ, in fixed periodic cells with one added atom of the guest. Many starts were proposed by a learned potential, and r²SCAN found every structure here, with a cutoff of 330 eV, coarse grids and a held total spin. Energies are single points at those structures, with a free spin and the program's search for lower electronic states, in r²SCAN, r²SCAN+rVV10 and PBEsol at 570 eV, and in HSE06 and DD-PBE0 at 510 eV. (The cutoffs are smooth, and the program's warnings quote their upper ends, 10% higher.) Another method may prefer another site, spin or path than r²SCAN's. DD-PBE0 is PBE0 with 1/ε∞ of exact exchange, here 0.25. A full shell with a wide gap was tested for a magnetic state only in r²SCAN. There is no spin–orbit coupling, and no thermal or zero-point term. A cell's highest filled and lowest empty Kohn–Sham levels are given where they lie at the guest, shifted for its images, which can put them outside the gap.", "cells": "The film is modelled by 5 periodic cells, with no surface, which were chosen from 12 for a low energy and a wide gap. Each was built from chosen groups, with no dangling bond, by Wooten, Winer and Weaire's bond switching on our own rough springs, at a chosen 2.6 g/cm³, so its chemistry is assumed, and a deposited film has more defects. The learned potential PET-MAD-S 1.6 then relaxed each, with or without a brief anneal, and kept whichever of 50 or more local disturbances lowered it, and r²SCAN+rVV10 relaxed it to zero stress. This record uses 2 of them.", "check_against_measurements": "This film and charge haven't been checked. In the method's main check, which it missed, singly charged ions' barriers in SiO₂ and As₂Se₃ were about a quarter too low. Six looser comparisons were from 56% too low to 31% too high, and four disputed or doubtful measurements were missed by factors of 2 to 9.", "known_errors": "Cells' barriers scatter by a median 21% of their mean. A missed chain leaves a barrier too high, and a missed site too low. Searched twice as hard from another seed, 11 barriers under 2.8 eV moved by a mean of 7% (37% at worst). Higher ones are usually too high: 11 moved by a mean of 12% (39% at worst), mostly downwards. The RPA, at r²SCAN's structures, differed from 113 full shells' barriers by a mean of 4%, and VASP's r²SCAN from 14 barriers by 1%. In cells four times as large, 9 barriers at charge +1 moved by a mean of 1.4%, and 3 other saddles weren't found again. Real films have rarer and deeper traps, and other defects, than a few small cells do.", "film_alone": {"atoms_in_a_cell": {"Si": 52, "N": 56, "H": 16}, "density_g_per_cm3": 2.63, "r²SCAN_permittivity_at_Γ_as_a_median_of_three_cells": {"static": 7.06, "optical": 4.07}, "gap_at_Γ_eV": {"r²SCAN": 2.62, "r²SCAN+rVV10": 2.59, "PBEsol": 2.21, "HSE06": 3.29, "DD-PBE0": 4.03}, "flaws_summed_over_these_cells": {"Si with 3 bonds": 2}}, "definitions": "A cell's barrier is the highest top on the lowest chain of hops found that takes the guest from its lowest site to a site at least 10 Å away, and counts from the lowest site. The search, in r²SCAN, pulled the guest from the low sites in many directions, ran elastic bands between some of them, converged the saddles that mattered, and relaxed to both sides of each. The other methods were run only at the first site and r²SCAN's one or two highest tops, so they can miss their own highest. It's that atom's own barrier, with no field and no other defect. The charge is the whole cell's, and the barrier has no correction for its images. The film's strain energy is that of its atoms as they stand, with the guest taken away, over the untouched film. Its lasting change compares the last site with the first, each emptied and relaxed. Two of the film's atoms count as bonded up to 0.33 Å over their covalent radii's sum, unless both are Si, Ge, B or P and they share two or more N, O or C neighbours. A bond is listed as broken or made only if their distance also changes by over 0.5 Å, and a metal's contacts with metals, Si or Ge aren't listed.", "this_charge's_mean_energy_over_the_stablest_at_mid-gap_eV": {"r²SCAN": 0.0, "HSE06": 0.0}, "mean_barrier_eV": {"r²SCAN": 3.45, "r²SCAN+rVV10": 3.41, "PBEsol": 2.84, "HSE06": 3.32, "DD-PBE0": 3.35}, "methods_spread_percent_of_r²SCAN's": 18, "methods_agree_on_the_cells'_order": true, "rates": {"about": "log₁₀ of the rate a second of such a move, from each method's mean barrier, with an assumed prefactor of 10¹³ a second, no field, and the film and the charge unchanged. An error of 0.2 eV is 1.5 powers of ten at 400 °C.", "100 °C": {"r²SCAN": -33.6, "r²SCAN+rVV10": -33.1, "PBEsol": -25.4, "HSE06": -31.8, "DD-PBE0": -32.2, "r²SCAN's_slowest_and_fastest_cells": [-35.9, -31.3]}, "400 °C": {"r²SCAN": -12.8, "r²SCAN+rVV10": -12.5, "PBEsol": -8.3, "HSE06": -11.9, "DD-PBE0": -12.1, "r²SCAN's_slowest_and_fastest_cells": [-14.1, -11.5]}}, "by_cell": {"cell 1": {"search": "4 paths that a learned potential proposed, 227 pulls (30 of them drawing together atoms of the film that had lost a bond) and 15 bands met 144 sites and 23 converged saddles, in 11,804 force calls, of which the last 7,819 gained little or nothing.", "barrier_eV": {"r²SCAN": 3.28, "r²SCAN+rVV10": 3.24, "PBEsol": 2.62, "HSE06": 3.1, "DD-PBE0": 3.13}, "r²SCAN": {"lowest_site": {"film's_bonds_changed": {"broken": {"Si–H": 1, "N–H": 1}, "made": {"Si–H": 1}}, "neighbours_Å": "H 1.56, H 1.72, N 1.81, N 1.97", "cell's_moment_μB": 0, "film's_strain_energy_eV": 5.98, "atoms_within_3.6_Å_of_the_guest_xyz": "H -0.39 0.09 -1.51; H 1.62 0.43 0.38; N -1.15 0.91 1.05; N 0.60 -1.73 0.72; H 0.11 -1.00 -2.53; Si 2.60 0.53 -0.85; N 2.17 -1.04 -1.56; H -1.36 -2.25 -1.33; Si -2.36 -0.05 1.78; Si -0.95 -2.58 1.14; N -2.35 -1.57 0.94; Si 1.99 -2.22 -0.35; N 1.92 2.08 -1.18; Si -1.34 2.65 1.07; Si 1.97 -1.51 2.01; H 0.18 1.52 3.06; N 2.15 0.02 2.72; N 0.21 3.42 0.97"}, "highest_top": {"distance_from_the_lowest_site_Å": 9.4, "film's_bonds_changed_since_then": {"broken": {"Si–H": 1}, "made": {"Si–H": 1, "N–H": 1}}, "neighbours_Å": "N 2.00", "cell's_moment_μB": 0.0, "guest's_Hirshfeld_moment_μB": 0.07, "film's_strain_energy_eV": 1.08, "atoms_within_3.6_Å_of_the_guest_xyz": "N -1.90 0.43 -0.45; H 2.03 -0.69 -0.12; H 1.16 1.71 1.00; Si 1.87 -1.51 1.13; N 1.00 -1.42 -2.20; Si -2.30 1.53 0.99; N -1.03 -0.57 2.76; Si -1.87 1.26 -2.09; Si -2.89 -1.12 -0.52; Si -0.76 -1.62 -2.59; N -1.83 -2.22 -1.28; Si 0.38 -1.67 2.88; N -1.17 0.03 -3.14; N -1.29 2.08 2.31; N 1.75 -3.04 0.28; Si 2.00 -2.58 -1.37; N -1.34 2.88 -1.66"}, "hops": [{"top_eV": 1.78, "neighbours_at_the_top_Å": "H 1.61, H 1.65, H 1.73, N 1.82", "next_site_eV": 0.13, "neighbours_there_Å": "H 1.56, H 1.71, N 1.81, N 1.96", "guest_moves_Å": 0.1, "film's_largest_move_Å": 2.7, "lesser_sites_passed": 2}, {"top_eV": 2.74, "neighbours_at_the_top_Å": "H 1.62, H 1.68, H 1.72, N 1.89, N 1.89", "next_site_eV": 0.5, "neighbours_there_Å": "H 1.54, N 1.82, H 1.85, N 1.91", "guest_moves_Å": 2.0, "film's_largest_move_Å": 2.2, "lesser_sites_passed": 1}, {"top_eV": 1.55, "neighbours_at_the_top_Å": "H 1.54, H 1.77, N 1.79, N 2.35", "next_site_eV": 0.46, "neighbours_there_Å": "H 1.56, N 1.84, H 1.92, N 2.06", "guest_moves_Å": 3.1, "film's_largest_move_Å": 3.3, "lesser_sites_passed": 3}, {"top_eV": 2.89, "neighbours_at_the_top_Å": "H 1.55, H 1.87, N 1.91, N 2.06", "next_site_eV": 1.66, "neighbours_there_Å": "H 1.56, N 2.02, Si 2.44", "guest_moves_Å": 1.1, "film's_largest_move_Å": 2.4}, {"top_eV": 3.09, "neighbours_at_the_top_Å": "H 1.60, H 1.87, N 2.03, N 2.14", "next_site_eV": 1.47, "neighbours_there_Å": "H 1.88, N 2.14", "guest_moves_Å": 6.5, "film's_largest_move_Å": 2.7, "lesser_sites_passed": 6}, {"top_eV": 3.28, "neighbours_at_the_top_Å": "N 2.00", "next_site_eV": 1.78, "neighbours_there_Å": "N 2.04, N 2.07, N 2.12, Si 2.46", "guest_moves_Å": 4.6, "film's_largest_move_Å": 1.7, "lesser_sites_passed": 1}], "film's_bonds_changed_at_the_end": {"broken": {"Si–H": 1}, "made": {"Si–H": 1, "N–H": 1}}, "lasting_change_in_the_film_eV": 0.0}}, "cell 2": {"search": "9 paths that a learned potential proposed, 468 pulls (31 of them drawing together atoms of the film that had lost a bond) and 24 bands met 161 sites and 44 converged saddles, in 17,602 force calls, of which the last 7,432 gained little or nothing.", "barrier_eV": {"r²SCAN": 3.62, "r²SCAN+rVV10": 3.59, "PBEsol": 3.06, "HSE06": 3.54, "DD-PBE0": 3.56}, "r²SCAN": {"lowest_site": {"film's_bonds_changed": {"broken": {"N–H": 1}}, "neighbours_Å": "H 1.58, N 1.81, N 1.99, N 2.01", "cell's_moment_μB": 0, "film's_strain_energy_eV": 5.67, "atoms_within_3.6_Å_of_the_guest_xyz": "H 0.33 -1.06 1.13; N 1.27 1.27 -0.17; N -1.52 0.95 0.88; N -0.71 -0.75 -1.73; Si -2.31 -0.61 1.47; Si 1.49 2.18 1.25; Si 1.68 1.92 -1.67; Si -0.75 2.10 2.08; Si -0.06 -2.41 -1.86; N 1.39 0.60 -2.74; N -0.46 -3.12 -0.35; Si -2.65 1.77 -0.38; Si -0.16 0.20 -3.21; Si -2.48 -0.88 -2.03; Si -2.08 -2.62 0.13; N -3.28 0.29 -1.11; N 1.62 -2.27 -2.09; H 3.02 0.51 1.76; N 2.46 1.20 2.26"}, "highest_top": {"distance_from_the_lowest_site_Å": 4.3, "film's_bonds_changed_since_then": {"broken": {"Si–N": 1}, "made": {"N–H": 1}}, "neighbours_Å": "H 1.87, H 1.93, H 2.11", "cell's_moment_μB": 0, "highest_filled_level": {"over_the_film's_valence_edge_eV": -0.08, "share_on_the_guest": 0.4}, "film's_strain_energy_eV": 1.34, "atoms_within_3.6_Å_of_the_guest_xyz": "H -0.10 -0.39 1.82; H 0.15 -1.92 0.10; H 1.20 1.63 -0.56; N 1.29 -0.37 -2.26; N 2.49 -1.16 0.26; Si 1.69 1.35 -1.94; H -2.50 -0.21 1.80; Si -0.84 -2.93 0.63; Si 0.84 -0.79 2.97; Si 2.48 -1.54 -1.44; H 2.89 1.35 0.66; Si -0.20 -0.61 -3.22; N -2.40 -2.24 0.10; N -3.00 0.14 -1.46; N -1.34 -1.82 -2.52; Si 3.15 0.05 1.27; Si -2.73 -1.57 -1.52; N -0.96 0.96 -3.24"}, "hops": [{"top_eV": 3.08, "neighbours_at_the_top_Å": "H 1.69, N 1.98, N 2.01, N 2.04", "next_site_eV": 2.08, "neighbours_there_Å": "N 2.02, N 2.06, N 2.15, Si 2.52", "guest_moves_Å": 0.3, "film's_largest_move_Å": 2.7}, {"top_eV": 3.62, "neighbours_at_the_top_Å": "H 1.87, H 1.93, H 2.11", "next_site_eV": 2.15, "neighbours_there_Å": "H 1.56, H 1.73, N 1.94, Si 2.40", "guest_moves_Å": 4.8, "film's_largest_move_Å": 2.2, "lesser_sites_passed": 2}, {"top_eV": 3.46, "neighbours_at_the_top_Å": "H 1.60, H 1.65, N 1.82, Si 2.44, Si 2.82, Si 2.85", "next_site_eV": 2.22, "neighbours_there_Å": "N 1.78, H 1.81, Si 2.33, Si 2.47, Si 2.48, Si 2.53", "guest_moves_Å": 1.9, "film's_largest_move_Å": 2.1, "lesser_sites_passed": 1}, {"top_eV": 2.87, "neighbours_at_the_top_Å": "N 1.98, Si 2.80", "next_site_eV": 2.59, "neighbours_there_Å": "H 2.06, N 2.09", "guest_moves_Å": 3.9, "film's_largest_move_Å": 0.9, "lesser_sites_passed": 5}, {"top_eV": 3.08, "neighbours_at_the_top_Å": "N 1.92, N 2.03, N 2.25, Si 2.45", "next_site_eV": 2.05, "neighbours_there_Å": "N 1.77, N 1.91, Si 2.28", "guest_moves_Å": 2.6, "film's_largest_move_Å": 1.4, "lesser_sites_passed": 2}, {"top_eV": 3.37, "neighbours_at_the_top_Å": "H 1.96, N 2.06, N 2.08", "next_site_eV": 2.93, "neighbours_there_Å": "H 1.83, N 1.98, N 2.18, N 2.28, Si 2.45", "guest_moves_Å": 2.1, "film's_largest_move_Å": 1.6, "lesser_sites_passed": 2}], "film's_bonds_changed_at_the_end": {"made": {"N–H": 1}}, "lasting_change_in_the_film_eV": 0.15}}}, "run_times": ["further relaxations at one charge, in r²SCAN at the searches' cutoff, in our DFT code, 2 runs (125 atoms): 890 to 985 s each on 8 vCPUs (AMD EPYC).", "a stretch of the search for hops, in r²SCAN at the searches' cutoff, in our DFT code, 9 runs (125 atoms): 4 to 7,456 s each on 8 vCPUs (AMD EPYC, Intel Xeon).", "searches for saddles and their ends with a learned potential, and not DFT, 4 runs (125 atoms): 564 to 709 s each on one shared H100.", "saddles from proposed paths, in r²SCAN at the searches' cutoff, in our DFT code, 2 runs (125 atoms): 1,629 to 6,009 s each on 8 vCPUs (AMD EPYC).", "bands that could complete a lower chain, in r²SCAN at the searches' cutoff, in our DFT code, 2 runs (125 atoms): 38 to 73 s each on one H100.", "single points in r²SCAN, with the search for lower states, in our DFT code, 7 runs (124 to 125 atoms): 82 to 1,092 s each on 8 vCPUs (AMD EPYC, Intel Xeon).", "single points in r²SCAN, then r²SCAN+rVV10, then PBEsol, with the search for lower states, in our DFT code, 6 runs (125 atoms): 92 to 505 s each on 8 vCPUs (AMD EPYC, Intel Xeon).", "single points in HSE06, then DD-PBE0, with the search for lower states, in our DFT code, 6 runs (125 atoms): 13 to 42 s each on one H200.", "relaxations of the film with the guest taken out, in r²SCAN at the searches' cutoff, in our DFT code, 2 runs (124 atoms): 258 to 348 s each on 4 vCPUs (AMD EPYC, Intel Xeon)."]}